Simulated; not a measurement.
{"formula": "VNi6Pt2", "space_group": "C2/m", "property": "Bader charges", "method": {"name": "r²SCAN, with Bader's analysis of the density", "program": "our DFT code", "known_error": "In our tests on over 100 crystals, our DFT code's and VASP's mean charges of an element differed by 0.01 e in the median, and by about 0.3 e at most, in perchlorates, where our DFT code's match a calculation with all the electrons."}, "notes": ["Sites are numbered by element in the order of the structure's list, and are given only where an element's atoms differ by 0.05 e or more.", "A Bader charge is not an oxidation state: in a salt it's usually smaller, and in an alloy it also counts how the atoms share the space.", "Our own script averages the atoms' charges, and gives any maximum of the density on a bond between two like atoms of a non-metal or metalloid to those atoms.", "Electrons between the atoms, as in an electride, count as an atom's unless the density has a maximum there.", "The values leave out spin–orbit coupling.", "The remaining notes are on the crystal's structure and ground state.", "r²SCAN can give a metal moments that are too large, or that the real one lacks, and can choose the wrong order."], "values": {"mean_charges_e": {"V": 1.31, "Ni": 0.05, "Pt": -0.8}, "charges_of_unlike_sites_e": {"Ni1": 0.08, "Ni2": 0.07, "Ni3": -0.01}, "mean_basin_volumes_Å3": {"V": 8.7, "Ni": 10.7, "Pt": 17.0}}, "structure": {"cell": {"a": 10.875, "b": 3.581, "c": 5.797, "beta": 108.44}, "sites": [["V", "2a", 0, 0, 0], ["Ni", "4i", 0.1193, 0, 0.6849], ["Ni", "4i", 0.226, 0, 0.3268], ["Ni", "4i", 0.3301, 0, 0.9973], ["Pt", "4i", 0.4442, 0, 0.6732]], "relaxed_in": "r²SCAN", "starting_structure": "a calculated one from the Alexandria database"}, "ground_state": {"method": "r²SCAN", "program": "our DFT code", "energy_above_hull_meV_per_atom": 32, "magnetic_order": "ferrimagnetic"}, "run_times": {"this_property": ["Our DFT code, r²SCAN single point with Bader charges (9 atoms, 972 k-points, spin-polarised): 1.9 min on 16 vCPUs (AMD EPYC)."]}}